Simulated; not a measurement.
{"formula": "Na2Ti2Sb2O", "space_group": "I4/mmm", "property": "relaxed structure and ground state", "method": {"name": "r²SCAN+rVV10", "program": "dft", "spin_orbit_shift_from": {"band gap": "r²SCAN+rVV10+SOC", "formation energy": "r²SCAN+rVV10+SOC"}, "in_general": "The crystal is relaxed with density functional theory in a plane-wave PAW code, using r²SCAN+rVV10, with spin. That is r²SCAN, a meta-GGA functional, with the nonlocal rVV10 term for dispersion forces. DFT starts from a learned potential's guess (PET-MAD or PET-OMat) where that lies near the starting structure, and from the starting structure too where the guess goes far. A few collinear magnetic orders are tried wherever a moment survives, and the relaxation keeps the starting symmetry unless such an order lowers it. All this is at 0 K, for perfectly ordered crystals, without zero-point energy, spin–orbit coupling or a Hubbard U.", "caveats": ["The ground state's runs didn't search the filling of the open d or f shell, so a state of lower energy, perhaps with a gap, may have been missed."]}, "caution": "Some of these results are doubtful; see the notes after them.", "values": {"volume_Å3_per_atom": 20.21, "density_g_per_cm3": 4.71, "formation_energy_eV_per_atom": -1.263, "cohesive_energy_eV_per_atom": 4.2, "band_gap_eV": 0.0, "formation_energy_with_spin_orbit_eV_per_atom": -1.263, "band_gap_with_spin_orbit_eV": 0.0, "magnetic_order": "antiferromagnetic", "net_spin_moment_μB_per_formula_unit": 0.0, "largest_atomic_spin_moment_μB": 0.52}, "structure": {"cell": {"a": 4.155, "c": 16.388}, "sites": [["Na", "4e", 0, 0, 0.1812], ["Ti", "4c", 0, 0.5, 0], ["Sb", "4e", 0, 0, 0.3781], ["O", "2a", 0, 0, 0]], "relaxed_in": "r²SCAN+rVV10", "starting_structure": "a measured one from the Crystallography Open Database", "before_relaxation": {"space_group": "I4/mmm", "cell": {"a": 4.153, "c": 16.56}, "sites": [["Na", "4e", 0, 0, 0.1812], ["Ti", "4c", 0, 0.5, 0], ["Sb", "4e", 0, 0, 0.3785], ["O", "2a", 0, 0, 0]]}}, "measured": ["Measured at an unlisted temperature: a = 4.153 Å and c = 16.560 Å (Ozawa et al., Journal of Solid State Chemistry 153, 275, 2000; COD 1521710). The relaxed volume is 0.9% smaller. In the measured cell, the relaxed fractional coordinates put every atom within 0.01 Å of its measured place."], "notes_on_the_results": {"notes": ["Relaxed Na₂Ti₂Sb₂O: space group I4/mmm, 7 atoms in the primitive cell, 20.21 Å³ per atom, 4.71 g/cm³", "Neighbours: Na has 1 O at 2.97 Å and 5 Sb (4 at 3.09 and 1 at 3.23 Å). Ti has 2 O at 2.08 Å (180° apart), 4 Sb at 2.88 Å and 4 Ti at 2.94 Å. Sb has 4 Ti at 2.88 Å and 5 Na (4 at 3.09 and 1 at 3.23 Å). O has 4 Ti at 2.08 Å and 2 Na at 2.97 Å [OTi₄ square]. The shortest Na–Ti distance is 3.62 Å, Na–Na 3.70 Å and Sb–Sb 3.99 Å.", "Formation energy: −1.263 eV per atom, from bcc Na (space group Im-3m), ω-Ti (space group P6/mmm, lower in r²SCAN+rVV10 than its usual form), rhombohedral Sb (space group R-3m) and O₂ molecules.", "Magnetism: antiferromagnetic, with no net moment. Spins are opposed in half of the Ti–Ti pairs at 2.94 Å and in half at 4.15 Å. The pairs that O bridges at over 140° are Ti–O–Ti at 4.15 Å (180°), all opposed. The moments within atomic spheres, whose radii are about 0.4 of each atom's shortest bond and so grow with it, are Ti ±0.52; Sb ±0.05 and 0.00 μB.", "This is the lowest state found from nine collinear starts. On the structure relaxed from parallel spins, rougher runs with fewer k-points give the states these energies in meV per Ti, by the share of Ti–Ti pairs that are opposed: this order (half at 2.94 Å, half at 4.16 Å and half at 8.18 Å), −21; none at 2.94 Å, none at 4.16 Å and all at 8.18 Å, −1.8; parallel, 0; all at 2.94 Å, none at 4.16 Å and none at 8.18 Å (0.2 μB on Ti), +6.4; half at 2.94 Å, all at 4.16 Å and none at 8.18 Å (0.3 μB on Ti), +29. With each relaxed and with the full k-points, this state lies 24 meV per Ti below parallel spins. The list leaves out further states, from −9.6 up.", "This order shifts atoms by up to 0.03 Å, which is averaged out in the structure above.", "Band gap (r²SCAN+rVV10): none, as the valence and conduction bands overlap, by at least 0.28 eV. The density of states at the Fermi level, averaged over about 0.1 eV, is 0.14 per eV per atom.", "Band gap in r²SCAN+rVV10, with spin–orbit coupling: none, as the valence and conduction bands overlap by at least 0.23 eV. Without it there is none, as they overlap by at least 0.28 eV. The two overlaps come from different k-points, so a change in them needn't all be the coupling's. The coupling raises the density of states at the Fermi level by 0.03 per eV per atom, to 0.17.", "Spin moments in μB with the coupling (and without it, on the same k-mesh), given without their signs, and started from the ground state's own along c: Ti 0.52 (0.51). Orbital moments aren't counted.", "In r²SCAN+rVV10 the coupling hardly changes the formation energy."]}, "run_times": {"this_calculation": ["r²SCAN+rVV10 single point, 6 runs (7 atoms): from 5 s (243 k-points, light settings) to 36 s (576 k-points, spin-polarised) on 4 vCPUs, summing to 91 s.", "r²SCAN+rVV10 single point, 9 runs (spin-polarised): from 6 s (14 atoms, 144 k-points, light settings) to 2.1 min (28 atoms, 144 k-points) on 16 vCPUs, summing to 5.8 min.", "r²SCAN+rVV10 relaxation, 3 runs (spin-polarised): from 9 s (7 atoms, 243 k-points, 5 steps) to 44 s (28 atoms, 75 k-points, 5 steps) on 16 vCPUs, summing to 63 s.", "r²SCAN+rVV10 single point with band energies, 3 runs (28 atoms, 144 k-points, spin-polarised): from 40 s (bands at 18 k-points) to 1.9 min (bands at 114 k-points) on 16 vCPUs, summing to 3.3 min.", "r²SCAN+rVV10 single point with density of states (28 atoms, 45 k-points, 360-point k-mesh for the density of states, spin-polarised): 43 s on 16 vCPUs (AMD EPYC).", "r²SCAN+rVV10+SOC single point with density of states (28 atoms, 45 k-points, 360-point k-mesh for the density of states): 35 min on 16 vCPUs (Intel Xeon).", "r²SCAN+rVV10+SOC single point with band energies (28 atoms, 45 k-points, bands at 13 k-points): 8.2 min on 16 vCPUs (AMD EPYC).", "Together these used 14 vCPU-hours."]}}